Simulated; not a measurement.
{"formula": "BiRhSe", "space_group": "P2_13", "property": "shifts of the vibrations at Γ with pressure", "method": {"name": "harmonic modes at Γ, from force constants by perturbation theory in r²SCAN, in cells with 2% less and more volume, with the shape and atoms relaxed", "program": "The DFT code, with our own scripts for the modes and their slopes", "known_error": "In our tests on 14 insulators without moments, half of 62 measured slopes, all under 10 cm⁻¹ per GPa, were met within 0.4, and nine in ten within 1.1."}, "notes": ["A Grüneisen parameter is −d ln ν/d ln V, and a slope is that times the frequency over the bulk modulus, both at zero pressure and 0 K.", "In our tests, two codes' Grüneisen parameters differed by up to 0.15 for lines above 170 cm⁻¹, and mostly by up to 0.4 for those from 90 to 150, and none under 90 was compared. For a line near 90 cm⁻¹ that pressure softens fast, they were −5.9 and −4.4.", "Polar modes are taken at their transverse frequencies.", "The vibrations are calculated without spin–orbit coupling, which can shift them with such heavy atoms.", "The remaining notes are on the crystal's structure and ground state.", "Without spin–orbit coupling, the gap in r²SCAN of a compound of Pb, Bi or Po can be far wider than the real one, as it is in PbTe and Bi₂Te₃.", "With spin–orbit coupling a gap in r²SCAN is usually too narrow, so it needn't be nearer the real one than the gap without."], "structure": {"cell": {"a": 6.34}, "sites": [["Bi", "4a", 0.371, 0.371, 0.371], ["Rh", "4a", 0.0125, 0.0125, 0.0125], ["Se", "4a", 0.622, 0.622, 0.622]], "relaxed_in": "r²SCAN", "starting_structure": "a calculated one from the Materials Project"}, "values": {"highest_mode_slope_cm-1_per_GPa": 3.8, "highest_mode_gruneisen_parameter": 1.92, "least_gruneisen_parameter_of_modes_from_50_cm-1": 0.7, "modes": [{"frequency_cm-1": 79, "symmetry": "A", "allowed_in": "Raman", "gruneisen_parameter": 0.8, "slope_cm-1_per_GPa": 0.6, "kinetic_energy_and_motion": "Bi 83%"}, {"frequency_cm-1": 83, "symmetry": "T", "allowed_in": "Raman and infrared", "gruneisen_parameter": 0.7, "slope_cm-1_per_GPa": 0.5, "kinetic_energy_and_motion": "Bi 67%, Rh 17%, Se 16%"}, {"frequency_cm-1": 92, "symmetry": "E", "allowed_in": "Raman", "gruneisen_parameter": 1.1, "slope_cm-1_per_GPa": 0.9, "kinetic_energy_and_motion": "Bi 77%, Rh 19%"}, {"frequency_cm-1": 114, "symmetry": "T", "allowed_in": "Raman and infrared", "gruneisen_parameter": 1.2, "slope_cm-1_per_GPa": 1.2, "kinetic_energy_and_motion": "Bi 92%"}, {"frequency_cm-1": 148, "symmetry": "T", "allowed_in": "Raman and infrared", "gruneisen_parameter": 1.7, "slope_cm-1_per_GPa": 2.3, "kinetic_energy_and_motion": "Se 45%, Bi 36%, Rh 19%"}, {"frequency_cm-1": 149, "symmetry": "E", "allowed_in": "Raman", "gruneisen_parameter": 1.6, "slope_cm-1_per_GPa": 2.1, "kinetic_energy_and_motion": "Se 64%, Rh 20%, Bi 16%"}, {"frequency_cm-1": 160, "symmetry": "A", "allowed_in": "Raman", "gruneisen_parameter": 1.5, "slope_cm-1_per_GPa": 2.1, "kinetic_energy_and_motion": "Rh 75%; stretches Rh–Bi"}, {"frequency_cm-1": 167, "symmetry": "T", "allowed_in": "Raman and infrared", "gruneisen_parameter": 2.0, "slope_cm-1_per_GPa": 2.9, "kinetic_energy_and_motion": "Rh 55%, Se 25%, Bi 20%; stretches Rh–Bi and Rh–Se"}, {"frequency_cm-1": 180, "symmetry": "T", "allowed_in": "Raman and infrared", "gruneisen_parameter": 1.65, "slope_cm-1_per_GPa": 2.7, "kinetic_energy_and_motion": "Rh 71%, Se 18%; stretches Rh–Bi"}, {"frequency_cm-1": 188, "symmetry": "T", "allowed_in": "Raman and infrared", "gruneisen_parameter": 1.95, "slope_cm-1_per_GPa": 3.3, "kinetic_energy_and_motion": "Se 73%, Rh 16%; stretches Rh–Se"}, {"frequency_cm-1": 190, "symmetry": "A", "allowed_in": "Raman", "gruneisen_parameter": 1.25, "slope_cm-1_per_GPa": 2.1, "kinetic_energy_and_motion": "Se 76%, Rh 20%"}, {"frequency_cm-1": 203, "symmetry": "E", "allowed_in": "Raman", "gruneisen_parameter": 2.62, "slope_cm-1_per_GPa": 4.8, "kinetic_energy_and_motion": "Rh 60%, Se 33%; stretches Rh–Se and Rh–Bi"}, {"frequency_cm-1": 204, "symmetry": "T", "allowed_in": "Raman and infrared", "gruneisen_parameter": 2.02, "slope_cm-1_per_GPa": 3.7, "kinetic_energy_and_motion": "Se 64%, Rh 32%; stretches Rh–Se"}, {"frequency_cm-1": 220, "symmetry": "T", "allowed_in": "Raman and infrared", "gruneisen_parameter": 1.92, "slope_cm-1_per_GPa": 3.8, "kinetic_energy_and_motion": "Rh 56%, Se 39%; stretches Rh–Se and Rh–Bi"}], "bulk_modulus_GPa": 112}, "ground_state": {"method": "r²SCAN", "program": "dft", "energy_above_hull_meV_per_atom": 0, "magnetic_order": "none"}, "notes_on_the_results": {"notes": ["A separate calculation of its harmonic spectrum, by frozen waves, found no imaginary mode at its own wavevectors."]}, "run_times": {"this_property": ["r²SCAN relaxation in a fixed cell, 3 runs (12 atoms, 250 k-points): from 9 s to 19 s (both of those: 4 steps) on 16 vCPUs, summing to 44 s.", "r²SCAN DFPT Γ-point phonons with their ground state, 3 runs (12 atoms, 250 k-points): 65 s to 2.0 min each on 16 vCPUs, summing to 4.2 min.", "Together these used 79 vCPU-minutes."]}}